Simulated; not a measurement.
{"formula": "LiAcAgGe2", "space_group": "I-4m2", "property": "Bader charges", "method": {"name": "r²SCAN, with Bader's analysis of the density", "program": "our DFT code", "known_error": "In our tests on over 100 crystals, our DFT code's and VASP's mean charges of an element differed by 0.01 e in the median, and by about 0.3 e at most, in perchlorates, where our DFT code's match a calculation with all the electrons."}, "notes": ["A Bader charge is not an oxidation state: in a salt it's usually smaller, and in an alloy it also counts how the atoms share the space.", "Our own script averages the atoms' charges, and gives any maximum of the density on a bond between two like atoms of a non-metal or metalloid to those atoms.", "Electrons between the atoms, as in an electride, count as an atom's unless the density has a maximum there.", "The values leave out spin–orbit coupling."], "structure": {"cell": {"a": 4.428, "c": 11.019}, "sites": [["Li", "2a", 0, 0, 0], ["Ac", "2c", 0, 0.5, 0.25], ["Ag", "2b", 0, 0, 0.5], ["Ge", "4f", 0, 0.5, 0.6361]], "relaxed_in": "r²SCAN", "starting_structure": "a calculated one from the Alexandria database"}, "values": {"mean_charges_e": {"Li": 0.85, "Ac": 1.69, "Ag": -0.49, "Ge": -1.03}, "mean_basin_volumes_Å3": {"Li": 3.6, "Ac": 26.3, "Ag": 23.4, "Ge": 27.3}}, "ground_state": {"method": "r²SCAN", "program": "our DFT code", "energy_above_hull_meV_per_atom": 0, "magnetic_order": "none"}, "run_times": {"this_property": ["Our DFT code, r²SCAN single point with Bader charges (5 atoms, 864 k-points): 33 s on 4 vCPUs (Intel Xeon)."]}}